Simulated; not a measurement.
{"formula": "In3Ga8Sn", "space_group": "R3m", "property": "electric field gradients and quadrupole couplings", "method": {"name": "r²SCAN", "program": "dft", "known_error": "In our tests on 74 crystals, 83 quadrupole couplings of various elements lay typically 10% from the measured ones, and within 25% four times in five, though small ones can be far off."}, "notes": ["The gradients are for atoms at rest. Vzz is the tensor's principal value of largest size. A coupling is the size of eQVzz/h, for the isotope's tabulated quadrupole moment Q (Stone, IAEA, INDC(NDS)-0833, 2021). A site's number counts its element's sites in the structure's order.", "Spin–orbit coupling is left out, which can move the gradients at and beside In and Sn. In our tests it moved some heavy elements' by next to nothing, and Bi's in Bi₂Se₃ by over half.", "The remaining notes are on the crystal's structure and ground state.", "r²SCAN puts grey tin, the reference for Sn, about 0.1 eV per atom too far below white tin, the metal (against the real difference in Mehl et al., arXiv:2010.07168). So a metal's formation energy can be about 0.1 eV too high for each Sn atom, as our fit to measured intermetallics also finds, with a wide scatter. That changes its energy above the hull only where elemental Sn is a competing phase."], "caution": "Some of these results are doubtful; see the notes after them.", "values": {"sites": {"In1": {"Vzz_1e21_V_per_m2": 2.88, "asymmetry": 0.0, "isotope": "115In", "quadrupole_coupling_size_MHz": 53.8, "highest_NQR_line_MHz": 8.97}, "In2": {"Vzz_1e21_V_per_m2": 3.29, "asymmetry": 0.0, "isotope": "115In", "quadrupole_coupling_size_MHz": 61.4, "highest_NQR_line_MHz": 10.2}, "In3": {"Vzz_1e21_V_per_m2": 3.13, "asymmetry": 0.0, "isotope": "115In", "quadrupole_coupling_size_MHz": 58.4, "highest_NQR_line_MHz": 9.73}, "Ga1": {"Vzz_1e21_V_per_m2": -1.33, "asymmetry": 0.0, "Vzz_axis": "along c", "isotope": "69Ga", "quadrupole_coupling_size_MHz": 5.48, "highest_NQR_line_MHz": 2.74}, "Ga2": {"Vzz_1e21_V_per_m2": -1.14, "asymmetry": 0.0, "Vzz_axis": "along c", "isotope": "69Ga", "quadrupole_coupling_size_MHz": 4.71, "highest_NQR_line_MHz": 2.35}, "Ga3": {"Vzz_1e21_V_per_m2": 3.54, "asymmetry": 0.83, "Vzz_axis": "along c", "isotope": "69Ga", "quadrupole_coupling_size_MHz": 14.6, "highest_NQR_line_MHz": 8.11}, "Ga4": {"Vzz_1e21_V_per_m2": 2.98, "asymmetry": 0.97, "Vzz_axis": "along c", "isotope": "69Ga", "quadrupole_coupling_size_MHz": 12.3, "highest_NQR_line_MHz": 7.07}, "Sn": {"Vzz_1e21_V_per_m2": 1.15, "asymmetry": 0.0}}}, "structure": {"cell": {"a": 5.455, "c": 29.676}, "sites": [["In", "3a", 0, 0, 0], ["In", "3a", 0, 0, 0.1237], ["In", "3a", 0, 0, 0.497], ["Ga", "3a", 0, 0, 0.3133], ["Ga", "3a", 0, 0, 0.8136], ["Ga", "9b", 0.1674, 0.8326, 0.3956], ["Ga", "9b", 0.1671, 0.8329, 0.8955], ["Sn", "3a", 0, 0, 0.6186]], "relaxed_in": "r²SCAN", "starting_structure": "a calculated one from the Alexandria database"}, "ground_state": {"method": "r²SCAN", "program": "dft", "energy_above_hull_meV_per_atom": 156, "magnetic_order": "none"}, "notes_on_the_results": {"notes": ["At Ga1, a coarser mesh of k-points changes the gradient by 16%.", "At Ga2, a coarser mesh of k-points changes the gradient by 18%.", "At Ga3, a coarser mesh of k-points changes the gradient by 6%.", "At Ga4, a coarser mesh of k-points changes the gradient by 8%.", "By Löwdin's projections, Ga1's p orbital along the axis of Vzz holds 0.58 electrons, and the two across it 0.61 each on average; Ga3's p orbital along the axis of Vzz holds 0.58 electrons, and the two across it 0.64 each on average; Ga4's p orbital along the axis of Vzz holds 0.59 electrons, and the two across it 0.63 each on average. These counts move charge from anions to cations, so they compare only between sites with like neighbours, and to about 0.03 electron. In our tests an imbalance of under 0.2 electron followed the gradient poorly.", "At In1, In2, In3 and Sn, a coarser mesh of k-points may change the gradient by up to a quarter, or by 0.04 × 10²¹ V/m² where it is small.", "Where the asymmetry is near 1, Vzz's sign and axis say little.", "The remaining notes are on the crystal's structure and ground state.", "Started from a learned potential's guess instead, DFT relaxes the crystal into another form, with space group R3m and 21.78 Å³ per atom, which is 10 meV per atom lower, and which the energy above the hull doesn't count."]}, "run_times": {"this_property": ["r²SCAN single point with electric field gradients (12 atoms, 864 k-points): 34 s on 16 vCPUs (Intel Xeon).", "r²SCAN single point with electric field gradients (12 atoms, 392 k-points): 59 s on 4 vCPUs (Intel Xeon).", "r²SCAN single point (12 atoms, 392 k-points): 84 s on 4 vCPUs (Intel Xeon).", "Together these used 19 vCPU-minutes."]}}